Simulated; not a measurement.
{"material": "AgInSe2", "space_group": "R-3m (166)", "method": "Plane-wave PAW DFT in our DFT code, on a perfect, fully ordered crystal, which may really be disordered, or stable only at another pressure or temperature. The main method, r²SCAN, relaxed it at 0 K within its space group, and searched its primitive cell for a lower electronic or magnetic state. Its Fermi surface is in r²SCAN, PBEsol, LAK (the meta-GGA of Lebeda, Aschebrock and Kümmel), HSE06 and r²SCAN with spin–orbit coupling, all from that structure and any moments, with no further search. Spin–orbit coupling is left out unless it's named. The interpolated bands were cut into sheets at a row of energies, for a thermal mean at 295 K, and Chambers's formula was summed over the electrons' semiclassical orbits on them, without magnetic breakdown. Except in any section on phonons, the scattering isn't calculated. Every state is assumed to have either the same mean free path λ or the same relaxation time, whose size then cancels from the weak-field Hall coefficient. The Hall tensors for assumed scattering in r²SCAN, PBEsol and r²SCAN with spin–orbit coupling, at 295 K, and any bands' parts of them, come instead from further runs, in which our own code summed the weak-field limit of Chambers's formula over the sheets' triangles, with no orbits. Those sheets were cut at the usual accuracy.", "definitions": "The Hall tensor R is that of E = (R B) × J, and is negative for electrons. Its mean is a third of its trace. The Hall density is 1/|eR|, from that mean, and counts the carriers only for a single round pocket. ρλ is the resistivity times an equal path, and its mean is that of the mean conductivity. The Hall mobility is the size of the mean R over the mean resistivity, so in an anisotropic metal it mixes directions. It's left out where the anisotropy is extreme, or puts it above the mobility for every choice of axes. The ballistic conductance is per area of the named plane. x lies along a, y in the plane of a and b, and z at right angles to both.", "tests": "Our tests, as shares of a Hall tensor's largest component (or of 0.5e-10 m³/C, if that is more), for assumed scattering: in the main method, finer meshes and sheets moved about 4,000 metals' tensors at 0 K by a median 0.3%, about one in 100 by over 10%, and the worst by 56%. Our own sum over the triangles stands in for the orbits where the usual sheets failed, where ρλ differs over tenfold between directions, or where the tensors at 0 and 295 K lie very far apart. In PBEsol, VASP with BoltzTraP2 repeated 131 cells of up to 8 atoms within a median 2.5% for equal paths and 5% for equal times, though a tenth were over about 20% off, and the worst 73%. The finer settings moved the mean transverse magnetoresistance at 100 T nm by a median 0.3% of itself and up to 20%, where it's over 0.001%. HSE06's k-mesh is twice as coarse as the others', and neither it nor the phonons' meshes were tested.", "lab_check": "Our Hall coefficients missed their lab check, which was fixed beforehand for equal paths. In 15 nonmagnetic compounds at room temperature, two of them silicides and none an aluminide, the main method's differed from the measured ones by a median 59%, with one sign wrong, and 5 of 14 elements' signs were wrong too. For equal times the compounds' differed by 57%, with no sign wrong. With the phonons' own scattering they differed by 39%, with no sign wrong, in the 14 that gave a value. Most of the measurements are of films or were read off figures, and three doubtful ones were left out. Other studies of three of our worst misses, which we looked for only afterwards, differ from those used by up to tenfold and lie nearer to ours, so these figures may overstate our errors up to twofold.", "doubts": ["Some of these results are doubtful; see the notes after them."], "with_the_phonons'_scattering": {"method": "The linearised Boltzmann equation was solved at 295 K, at each functional's own 0 K lattice and without spin–orbit coupling, with harmonic phonons and their couplings from density-functional perturbation theory. It leaves out thermal expansion, anharmonicity, defects and all other scattering. The mean free path is ρλ over the resistivity, averaged over three axes.", "doubts": ["Some of these results are doubtful; see the notes after them."], "by_method": {"PBEsol": {"Hall_coefficient_1e-10_m3_C": {"field along a": -2.12, "field along c": -4.77, "mean": -3.0}, "resistivity_uohm_cm": {"along a": 123.0, "along c": 96.3, "mean": 113.0}, "mean_free_path_nm": 2.04, "Hall_mobility_cm2_V_s": 2.7, "cell_lengths_A": [3.939, 3.939, 19.35]}}, "no_result": {"r²SCAN": "Its harmonic phonons have imaginary modes, of up to 1.7i meV, beside which the scattering has no converged value.", "RPBE": "Its harmonic phonons have imaginary modes, of up to 5.5i meV, beside which the scattering has no converged value."}, "the_resistivity's_lab_check": "This method missed its lab check. At room temperature the main method differed from the measured phonon-limited resistivities of 10 compounds by a factor of 1.6 on average (7 too low). Studies of one compound can differ by 70%. It differed from 16 less certain values, most of which include defects' resistance, by a factor of 1.9 on average (15 too low).", "notes_on_the_results": {"doubts": ["In PBEsol the program puts the Hall tensor's numerical error at over 5%.", "In PBEsol the resistivity hadn't converged with the scattering's mesh.", "In PBEsol the program warned that its phonons hadn't converged with their meshes."]}}, "Hall_coefficient_at_295_K_for_assumed_scattering_1e-10_m3_C": {"r²SCAN": {"equal_mean_free_paths": {"field along a": 10.4, "field along c": 26.4, "mean": 15.7}, "equal_relaxation_times": {"field along a": -120.0, "field along c": -133.0, "mean": -124.0}}, "PBEsol": {"equal_mean_free_paths": {"field along a": 10.6, "field along c": 11.3, "mean": 10.9}, "equal_relaxation_times": {"field along a": -21.6, "field along c": -25.5, "mean": -22.9}}, "r²SCAN with spin–orbit coupling": {"equal_mean_free_paths": {"field along a": 4.38, "field along c": 28.7, "mean": 12.5}, "equal_relaxation_times": {"field along a": -128.0, "field along c": -142.0, "mean": -132.0}}}, "no_result": {"LAK": "It has a gap, or at least no Fermi surface that could be resolved at 0 K.", "HSE06": "It has a gap, or at least no Fermi surface that could be resolved at 0 K."}, "its_mean_for_equal_paths": {"sign": "All 3 methods with a value have it positive, though they share that assumption.", "range_across_methods_1e-10_m3_C": 4.8, "as_percent_of_their_mean_size": 37.0, "equal_times_give_the_opposite_sign_in": ["r²SCAN", "PBEsol", "r²SCAN with spin–orbit coupling"]}, "by_band_in_r²SCAN_for_equal_paths": {"about": "The bands near the Fermi level, upwards in energy, but for those with next to no part. Two that a screw axis sticks together on a face of the zone count as one.", "bands": [{"percent_of_the_conductivity": 0.0, "part_of_the_mean_Hall_coefficient_1e-10_m3_C": 0.039}, {"percent_of_the_conductivity": 53.1, "part_of_the_mean_Hall_coefficient_1e-10_m3_C": 103.0}, {"percent_of_the_conductivity": 46.9, "part_of_the_mean_Hall_coefficient_1e-10_m3_C": -87.1}]}, "magnetoresistance": {"about": "The rise of the resistivity in a field, in % and to no finer than 0.001, for equal paths. It depends only on the field times the path. A mean is over fields and currents along x, y and z. These values have no lab check.", "transverse_mean": {"r²SCAN": {"100 T nm": 4.1, "1000 T nm": 230.0}, "PBEsol": {"100 T nm": 2.9, "1000 T nm": 130.0}, "r²SCAN with spin–orbit coupling": {"100 T nm": 4.4, "1000 T nm": 230.0}}, "longitudinal_mean": {"r²SCAN": {"100 T nm": 1.9, "1000 T nm": 41.0}, "PBEsol": {"100 T nm": 1.5, "1000 T nm": 39.0}, "r²SCAN with spin–orbit coupling": {"100 T nm": 2.1, "1000 T nm": 44.0}}, "in_r²SCAN_at_100_T_nm": {"field along x": {"current along x": 1.8, "current along y": 4.6, "current along z": 4.2}, "field along y": {"current along x": 4.6, "current along y": 1.8, "current along z": 4.2}, "field along z": {"current along x": 3.4, "current along y": 3.4, "current along z": 2.0}}}, "Fermi_surface": {"r²SCAN": {"rho_lambda_1e-16_ohm_m2": {"along a": 130.0, "along c": 88.6, "mean": 113.0}, "mean_speed_1e5_m_s": 3.39, "ballistic_conductance_1e15_S_m2": {"(0001)": 0.0793, "(10-10)": 0.0621, "(11-20)": 0.0619, "(10-11)": 0.0615}}, "PBEsol": {"rho_lambda_1e-16_ohm_m2": {"along a": 38.9, "along c": 28.8, "mean": 34.8}, "mean_speed_1e5_m_s": 4.68, "ballistic_conductance_1e15_S_m2": {"(0001)": 0.248, "(10-10)": 0.204, "(11-20)": 0.205, "(10-11)": 0.202}}, "r²SCAN with spin–orbit coupling": {"rho_lambda_1e-16_ohm_m2": {"along a": 138.0, "along c": 90.9, "mean": 118.0}, "mean_speed_1e5_m_s": 3.34, "ballistic_conductance_1e15_S_m2": {"(0001)": 0.0766, "(10-10)": 0.0588, "(11-20)": 0.0587, "(10-11)": 0.0583}}}, "at_0_K": {"Hall_coefficient_1e-10_m3_C": {"r²SCAN": {"equal_mean_free_paths": {"field along a": 59.5, "field along c": 102.0, "mean": 73.6}, "equal_relaxation_times": {"field along a": -173.0, "field along c": -188.0, "mean": -178.0}}, "LAK": "It has a gap, or at least no Fermi surface that could be resolved at 0 K.", "HSE06": "It has a gap, or at least no Fermi surface that could be resolved at 0 K.", "r²SCAN with spin–orbit coupling": {"equal_mean_free_paths": {"field along a": 66.8, "field along c": 124.0, "mean": 86.0}, "equal_relaxation_times": {"field along a": -190.0, "field along c": -205.0, "mean": -195.0}}}, "largest_change_of_a_component_with_finer_meshes_and_sheets_in_r²SCAN": {"equal_mean_free_paths": {"1e-10_m3_C": 1.3, "percent_of_the_largest_component": 1.3}, "equal_relaxation_times": {"1e-10_m3_C": 0.31, "percent_of_the_largest_component": 0.2}}}, "copper_calculated_likewise": {"Hall_coefficient_at_295_K_1e-10_m3_C": {"with_the_phonons'_scattering": {"r²SCAN": -0.399, "PBEsol": -0.389, "RPBE": -0.477}, "equal_mean_free_paths": {"r²SCAN": -0.357, "PBEsol": -0.358, "LAK": -0.35, "HSE06": -0.375}, "equal_relaxation_times": {"r²SCAN": -0.452, "PBEsol": -0.453, "LAK": -0.444, "HSE06": -0.472}}, "transverse_magnetoresistance_at_100_T_nm_percent": {"r²SCAN": 0.027, "PBEsol": 0.027, "LAK": 0.027, "HSE06": 0.028}}, "structure_in_r²SCAN": {"conventional_cell": {"lengths_A": [3.9639, 3.9639, 19.894], "angles_deg": [90.0, 90.0, 120.0]}, "primitive_vectors_A": [[1.9819, 1.1443, 6.6313], [-1.9819, 1.1443, 6.6313], [0.0, -2.2886, 6.6313]], "fractional_sites": [["Ag", 0.0, 0.0, 0.0], ["In", 0.5, 0.5, 0.5], ["Se", 0.2464, 0.2464, 0.2464], ["Se", 0.7536, 0.7536, 0.7536]]}, "notes_on_the_results": {"doubts": ["It has a gap, or nearly one, in LAK and HSE06, so it may be no metal. A hybrid's coarse mesh can open a false gap.", "Its lattice has imaginary harmonic phonons at 295 K in r²SCAN and RPBE, of up to 5.5i meV. Whether the real crystal keeps this structure wasn't calculated. In r²SCAN and RPBE the program warned that its phonons hadn't converged with their meshes.", "The mean Hall coefficient's sign depends on the scattering: r²SCAN's for equal paths is the opposite of that for equal times and the phonons' own scattering in PBEsol, and so may be wrong.", "In r²SCAN its bands' parts of the mean Hall coefficient for equal paths nearly cancel, so unequal scattering could change even its sign."]}, "run_times": ["r²SCAN relaxation of the crystal, with a search for lower electronic states, in our DFT code (4 atoms): 154 s on 32 vCPUs (Intel Xeon).", "r²SCAN Fermi sheets at 295 K, with their orbits in a magnetic field, in our DFT code (4 atoms): 155 s on 16 vCPUs (Intel Xeon).", "r²SCAN Fermi sheets at 0 K, with their orbits in a magnetic field, in our DFT code, 2 runs (4 atoms): 22 to 49 s each on 16 vCPUs (AMD EPYC, Intel Xeon).", "PBEsol Fermi sheets at 295 K, with their orbits in a magnetic field, in our DFT code (4 atoms): 146 s on 16 vCPUs (AMD EPYC).", "LAK Fermi sheets at 295 K, with their orbits in a magnetic field, in our DFT code (4 atoms): 64 s on 16 vCPUs (AMD EPYC).", "LAK Fermi sheets at 0 K, with their orbits in a magnetic field, in our DFT code (4 atoms): 34 s on 16 vCPUs (Intel Xeon).", "HSE06 Fermi sheets at 295 K, with their orbits in a magnetic field, in our DFT code (4 atoms): 63 s on 16 vCPUs (AMD EPYC).", "HSE06 Fermi sheets at 0 K, with their orbits in a magnetic field, in our DFT code (4 atoms): 64 s on 16 vCPUs (AMD EPYC 9755).", "r²SCAN with spin–orbit coupling Fermi sheets at 295 K, with their orbits in a magnetic field, in our DFT code (4 atoms): 233 s on 16 vCPUs (Intel Xeon).", "r²SCAN with spin–orbit coupling Fermi sheets at 0 K, with their orbits in a magnetic field, in our DFT code (4 atoms): 75 s on 16 vCPUs (Intel Xeon).", "r²SCAN phonons and their Hall coefficient, in our DFT code (4 atoms): 6,168 s on 32 vCPUs (Intel Xeon).", "PBEsol relaxation of the crystal, with a search for lower electronic states, in our DFT code (4 atoms): 102 s on 32 vCPUs (Intel Xeon).", "PBEsol phonons and their Hall coefficient, in our DFT code (4 atoms): 10,832 s on 32 vCPUs (AMD EPYC).", "RPBE relaxation of the crystal, with a search for lower electronic states, in our DFT code (4 atoms): 205 s on 32 vCPUs (Intel Xeon).", "RPBE phonons and their Hall coefficient, in our DFT code (4 atoms): 3,013 s on 32 vCPUs (Intel Xeon).", "r²SCAN Fermi sheets at 295 K, for the sum over their triangles, in our DFT code (4 atoms): 107 s on 16 vCPUs (Intel Xeon).", "PBEsol Fermi sheets at 295 K, for the sum over their triangles, in our DFT code (4 atoms): 297 s on 16 vCPUs (Intel Xeon).", "r²SCAN with spin–orbit coupling Fermi sheets at 295 K, for the sum over their triangles, in our DFT code (4 atoms): 550 s on 16 vCPUs (Intel Xeon)."]}